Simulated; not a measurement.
{"formula": "Ti2VNi", "space_group": "P4/mmm", "property": "electric field gradients and quadrupole couplings", "method": {"name": "r²SCAN", "program": "our DFT code", "known_error": "In our tests on 74 crystals, none a known magnet or with a U, 83 quadrupole couplings lay typically 10% from the measured ones, but small ones can be far off, and in four salts with nearly degenerate d orbitals Fe's Mössbauer splittings were mostly 1.6 to 3 times too large."}, "notes": ["The gradients are for atoms at rest. Vzz is the tensor's principal value of largest size. A coupling is the size of eQVzz/h, for the isotope's tabulated quadrupole moment Q (Stone, IAEA, INDC(NDS)-0833, 2021).", "The gradient at Ni is less sure than the known error says. In our repeats of gradients over 0.3 × 10²¹ V/m² that passed our other checks, our DFT code's and VASP's sizes differed by over a quarter at 17 of 48 sites of Ni and 12 of 44 of Ir, against 4% of all others.", "The gradients are those of the magnetic state, whose order, uneven filling of the orbitals or slight distortion can give a site a gradient or an asymmetry that the structure's symmetry forbids. Where it makes a site's atoms differ, the largest is given. An NQR line leaves out the hyperfine field of that order, which would split it.", "The remaining notes are on the crystal's structure and ground state.", "A non-collinear magnetic order, of which none was calculated, may be lower.", "r²SCAN can give a metal moments that are too large, or that the real one lacks, and can choose the wrong order."], "caution": "Some of these results are doubtful; see the notes after them.", "structure": {"cell": {"a": 3.058, "c": 6.151}, "sites": [["Ti", "2g", 0, 0, 0.2599], ["V", "1c", 0.5, 0.5, 0], ["Ni", "1d", 0.5, 0.5, 0.5]], "relaxed_in": "r²SCAN", "starting_structure": "a calculated one from the Alexandria database"}, "values": {"sites": {"Ti": {"Vzz_1e21_V_per_m2": 1.3, "asymmetry": 0.0, "isotope": "49Ti", "quadrupole_coupling_size_MHz": 7.78, "highest_NQR_line_MHz": 1.67}, "V": {"Vzz_1e21_V_per_m2": 3.88, "asymmetry": 0.0, "Vzz_axis": "along c", "isotope": "51V", "quadrupole_coupling_size_MHz": 4.87, "highest_NQR_line_MHz": 1.04}, "Ni": {"Vzz_1e21_V_per_m2": -2.16, "asymmetry": 0.0, "isotope": "61Ni", "quadrupole_coupling_size_MHz": 8.46, "highest_NQR_line_MHz": 4.23}}}, "ground_state": {"method": "r²SCAN", "program": "our DFT code", "energy_above_hull_meV_per_atom": 13, "magnetic_order": "antiferromagnetic"}, "notes_on_the_results": {"notes": ["By Löwdin's projections, V's d orbitals hold 3.98 electrons, and dxy + dx²−y² − (dxz + dyz)/2 − dz² is −0.04, with z along the axis of Vzz. These counts move charge from anions to cations, so they compare only between sites with like neighbours, and to about 0.03 electron. A positive imbalance makes Vzz more positive, but uneven p orbitals, which aren't counted, often outweigh it.", "At Ti and Ni, a coarser mesh of k-points may change the gradient by up to a quarter, or by 0.04 × 10²¹ V/m² where it is small."]}, "run_times": {"this_property": ["Our DFT code, r²SCAN single point with electric field gradients, 2 runs (8 atoms, spin-polarised): 29 s (1,694 k-points) and 42 s (3,528 k-points) on 16 vCPUs (AMD EPYC).", "Our DFT code, r²SCAN single point (8 atoms, 768 k-points, spin-polarised): 43 s on 4 vCPUs (AMD EPYC).", "Together these used 22 vCPU-minutes."]}}